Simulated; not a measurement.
{"formula": "K2LiBO3", "space_group": "C2", "property": "orbital make-up of the electronic states", "method": {"name": "r²SCAN, with Löwdin's projections of the states", "program": "our DFT code", "known_error": "In our tests on 61 crystals, our DFT code and VASP agreed within 0.05 eV on a centre and 1 point on a share nine times in ten, but another choice of orbitals often changes a share by 10 to 60% of itself, and typically moves a centre by 0.1 eV, or by 0.3 for an early metal's d and 0.7 for a metal's p."}, "notes": ["Our DFT code projects the states on free atoms' orbitals, made orthogonal by Löwdin's method, and our own script averages over energy, so counts and shares are approximate.", "A shell's centre is the mean energy of the middle 80% of its filled states, over all its element's atoms, and its marks are the means around their 10% and 90% points. Its count includes its share of the bonds, so a formally empty shell has one too.", "What a shell has below the lowest energy that is counted, as in the 2s bands of N, O and F, is left out, so its count can be short.", "Energies are from the valence-band top, and states are counted down to −12 eV, or −17 for K 3p. A shell may have gaps between its marks, so its centre is a mean and needn't be a level. Weight in a distant band can pull a mark far out, and the centre too.", "The shares of the highest filled and the lowest empty state are means over any states that are degenerate with them. Those within 0.3 eV can differ, since a flatter band nearby can outweigh that state.", "The remaining notes are on the crystal's structure and ground state.", "The gap in r²SCAN is typically 20 to 30% too narrow, by our tests."], "caution": "Some of these results are doubtful; see the notes after them.", "structure": {"cell": {"a": 8.718, "b": 6.062, "c": 7.329, "beta": 102.9}, "sites": [["K", "2a", 0, 0, 0], ["K", "2b", 0, 0.1625, 0.5], ["K", "4c", 0.1741, 0.6646, 0.6764], ["Li", "4c", 0.1354, 0.4066, 0.9687], ["B", "4c", 0.1477, 0.6389, 0.2166], ["O", "4c", 0.0674, 0.4374, 0.2116], ["O", "4c", 0.13, 0.8072, 0.3351], ["O", "4c", 0.2409, 0.6661, 0.0856]], "relaxed_in": "r²SCAN", "starting_structure": "a measured one from the Crystallography Open Database"}, "values": {"filled_shells": {"K 3p": {"electrons_per_atom": 5.9, "centre_eV": -12.54, "lower_mark_eV": -13.2, "upper_mark_eV": -12.2}, "B 2p": {"electrons_per_atom": 1.1, "centre_eV": -3.77, "lower_mark_eV": -4.2, "upper_mark_eV": -3.2}, "O 2p": {"electrons_per_atom": 5.1, "centre_eV": -2.15, "lower_mark_eV": -4.7, "upper_mark_eV": -0.4}}, "shares_within_0.3_eV_of_the_valence_band_top_percent": {"O 2p": 97, "the rest": 3}, "shares_within_0.3_eV_of_the_conduction_band_bottom_percent": {"O 2p": 3, "B 2p": 1, "the rest": 97}, "shares_of_the_highest_filled_state_percent": {"O 2p": 98, "the rest": 2}, "shares_of_the_lowest_empty_state_percent": {"O 2p": 1, "the rest": 99}}, "ground_state": {"method": "r²SCAN", "program": "our DFT code", "energy_above_hull_meV_per_atom": 0, "magnetic_order": "none"}, "notes_on_the_results": {"notes": ["The highest energy at which K 3p holds most of the states is −12.09 eV, and the next band begins 6.60 eV above that.", "The rest of the states lies in shells that aren't named, such as most elements' outer s, or in no orbital, as between the atoms. At the conduction-band bottom it is so large that the named shells are a poor description. Most metals' empty p shells aren't projected on, so their neighbours' counts and shares take in part of that weight."]}, "run_times": {"this_property": ["Our DFT code, r²SCAN single point with density of states (14 atoms, 100 k-points, 968-point k-mesh for the density of states): 23 s on 16 vCPUs (AMD EPYC)."]}}